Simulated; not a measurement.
{"formula": "BaTiRuP2", "space_group": "I-4m2", "property": "relaxed structure and formation energy", "method": {"name": "r²SCAN", "program": "dft", "known_error": "On compounds other than oxides and halides in our tests, it missed measured formation enthalpies by 0.06 eV per atom and volumes by 1.6% on average. Its competing phases and elements may have used any of our builds. Put on one zero, their energies agreed within 0.13 meV per atom in nine of ten, but about one magnetic run in fifty ended in another state."}, "notes": ["A learned potential took the relaxation's first steps, and DFT finished it. No distortion of lower symmetry was looked for, except any that an order of spins or orbitals brings, so the crystal may be unstable against one.", "The hull is built from a list of measured and predicted phases of these elements, in the same method. Most of those were relaxed by a learned potential and then loosely by DFT, which in a few left the potential's cell as it was.", "In our tests the cohesive energies of 22 transition metals missed by 0.4 eV per atom on average, and a compound carries its elements' errors in proportion.", "The states at the Fermi level are averaged over about 0.1 eV.", "Our list of phases has no other structure of this formula, so none was compared."], "values": {"formation_energy_eV_per_atom": -1.126, "energy_above_hull_meV_per_atom": 71, "cohesive_energy_eV_per_atom": 5.08, "band_gap_eV": 0.0, "states_at_fermi_level_per_eV_per_atom": 0.51, "unenhanced_sommerfeld_coefficient_mJ_per_K2_per_mol_of_atoms": 1.2, "density_g_per_cm3": 5.62, "volume_Å3_per_atom": 20.56, "magnetic_order": "none", "dimensions_of_bonding": 3, "is_polar": false, "nearest_neighbours_Å": {"Ru–P": 2.43, "Ti–P": 2.43, "Ba–P": 3.37}, "neighbours": {"Ba": "8 P at 3.37 Å [BaP₈ cube]", "Ti": "4 P at 2.43 Å and 4 Ru at 2.76 Å [TiP₄ tetrahedron]", "Ru": "4 P at 2.43 Å and 4 Ti at 2.76 Å [RuP₄ tetrahedron]", "P": "2 Ti at 2.43 Å, 2 Ru at 2.43 Å and 4 Ba at 3.37 Å"}, "shortest_distances_of_other_pairs_Å": {"Ba–Ti": 3.89, "Ba–Ru": 3.89, "Ba–Ba": 3.91, "Ti–Ti": 3.91, "Ru–Ru": 3.91}, "lowest_mixture_of_other_formulas": [{"formula": "Ba4TiP4", "space_group": "P-43n", "share_of_atoms": 0.36, "formation_energy_eV_per_atom": -1.318, "structure_is_from": "the Materials Project"}, {"formula": "TiRuP", "space_group": "Pnma", "share_of_atoms": 0.36, "formation_energy_eV_per_atom": -1.111, "structure_is_by_analogy": true}, {"formula": "BaRu2P2", "space_group": "I4/mmm", "share_of_atoms": 0.2, "formation_energy_eV_per_atom": -1.083, "structure_is_from": "the Materials Project"}, {"formula": "TiP", "space_group": "P6_3/mmc", "share_of_atoms": 0.08, "formation_energy_eV_per_atom": -1.314, "structure_is_from": "the Materials Project"}], "energy_above_that_mixture_meV_per_atom": 71}, "structure": {"cell": {"a": 3.908, "c": 13.46}, "sites": [["Ba", "2a", 0, 0, 0], ["Ti", "2c", 0, 0.5, 0.25], ["Ru", "2d", 0, 0.5, 0.75], ["P", "4e", 0, 0, 0.3572]], "relaxed_in": "r²SCAN", "before_relaxation": {"source": "a calculated one from the Alexandria database", "space_group": "I-4m2", "cell": {"a": 3.943, "c": 13.368}, "sites": [["Ba", "2a", 0, 0, 0], ["Ti", "2c", 0, 0.5, 0.25], ["Ru", "2d", 0, 0.5, 0.75], ["P", "4e", 0, 0, 0.3577]]}}, "notes_on_the_results": {"notes": ["Through its 8 P, Ba shares faces with 4 Ba, edges with 4 Ba, 4 Ti and 4 Ru, and corners with 8 Ti and 8 Ru. Through its 4 P, Ti shares edges with 4 Ba and 4 Ru, and corners with 8 Ba and 4 Ti (Ti–P–Ti 107°). Through its 4 P, Ru shares edges with 4 Ba and 4 Ti, and corners with 8 Ba and 4 Ru (Ru–P–Ru 107°).", "The formation energy is relative to bcc Ba, ω-Ti (lower in r²SCAN than its usual form), hcp Ru and black P (measured enthalpies usually start from red P or else from white P, which lies higher).", "No lower state came from starting with parallel or opposed spins."]}, "run_times": {"relaxation_and_ground_state": ["The learned potential PET-MAD, first guess at the structure, which DFT may not use (5 atoms): 9 s on 4 vCPUs (AMD EPYC).", "r²SCAN single point, 10 runs: from 6 s (5 atoms, 392 k-points, light settings) to 26 s (10 atoms, 200 k-points, spin-polarised, light settings) on 4 vCPUs (AMD EPYC), summing to 2.0 min.", "r²SCAN single point (10 atoms, 288 k-points, spin-polarised, light settings): 16 s on 16 vCPUs (AMD EPYC).", "r²SCAN relaxation (5 atoms, 400 k-points, 6 steps): 15 s on 4 vCPUs (AMD EPYC).", "r²SCAN single point with band energies (5 atoms, 400 k-points, bands at 184 k-points): 14 s on 4 vCPUs (AMD EPYC).", "Together these used 15 vCPU-minutes."]}}